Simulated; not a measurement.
{"formula": "Sr3Ir2Ga9", "space_group": "Immm", "property": "Bader charges", "method": {"name": "r²SCAN, with Bader's analysis of the density", "program": "our DFT code", "known_error": "In our tests on over 100 crystals, our DFT code's and VASP's mean charges of an element differed by 0.01 e in the median, and by about 0.3 e at most, in perchlorates, where our DFT code's match a calculation with all the electrons."}, "notes": ["Sites are numbered by element in the order of the structure's list, and are given only where an element's atoms differ by 0.05 e or more.", "A Bader charge is not an oxidation state: in a salt it's usually smaller, and in an alloy it also counts how the atoms share the space.", "Our own script averages the atoms' charges, and gives any maximum of the density on a bond between two like atoms of a non-metal or metalloid to those atoms.", "Electrons between the atoms, as in an electride, count as an atom's unless the density has a maximum there.", "The values leave out spin–orbit coupling."], "structure": {"cell": {"a": 4.311, "b": 10.441, "c": 12.706}, "sites": [["Sr", "2a", 0, 0, 0], ["Sr", "4i", 0, 0, 0.3181], ["Ir", "4h", 0, 0.2394, 0.5], ["Ga", "2d", 0.5, 0, 0.5], ["Ga", "8l", 0, 0.2859, 0.1145], ["Ga", "8l", 0, 0.3479, 0.3247]], "relaxed_in": "r²SCAN", "starting_structure": "a calculated one from the Alexandria database"}, "values": {"mean_charges_e": {"Sr": 1.35, "Ir": -1.35, "Ga": -0.15}, "charges_of_unlike_sites_e": {"Sr1": 1.39, "Sr2": 1.32, "Ga1": -0.26, "Ga2": -0.04, "Ga3": -0.23}, "mean_basin_volumes_Å3": {"Sr": 18.5, "Ir": 25.5, "Ga": 19.9}}, "ground_state": {"method": "r²SCAN", "program": "our DFT code", "energy_above_hull_meV_per_atom": 91, "magnetic_order": "none"}, "run_times": {"this_property": ["Our DFT code, r²SCAN single point with Bader charges (14 atoms, 324 k-points): 16 s on 16 vCPUs (AMD EPYC)."]}}